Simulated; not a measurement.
{"formula": "Hf2MnFe5B2", "space_group": "P4/mbm", "property": "orbital make-up of the electronic states", "method": {"name": "r²SCAN, with Löwdin's projections of the states", "program": "our DFT code", "known_error": "In our tests on 61 crystals, our DFT code and VASP agreed within 0.05 eV on a centre and 1 point on a share nine times in ten, but another choice of orbitals often changes a share by 10 to 60% of itself, and typically moves a centre by 0.1 eV, or by 0.3 for an early metal's d and 0.7 for a metal's p."}, "notes": ["Our DFT code projects the states on free atoms' orbitals, made orthogonal by Löwdin's method, and our own script averages over energy, so counts and shares are approximate.", "A shell's centre is the mean energy of the middle 80% of its filled states, over all its element's atoms, and its marks are the means around their 10% and 90% points. Its count includes its share of the bonds, so a formally empty shell has one too.", "Energies are from the Fermi level, and states are counted down to −12 eV, or −17 for Hf 5d and B 2p. A shell may have gaps between its marks, so its centre is a mean and needn't be a level. Weight in a distant band can pull a mark far out, and the centre too.", "Densities of states are of both spins, and are converged to about 5%, except beside narrow peaks and in dips. Those at the Fermi level are averaged over about 0.1 eV, so beside a steep edge they take in its tail.", "The rest of the states lies in shells that aren't named, such as most elements' outer s, or in no orbital, as between the atoms. Most metals' empty p shells aren't projected on, so their neighbours' counts and shares take in part of that weight.", "These states are calculated without spin–orbit coupling, which would split Hf 5d.", "The remaining notes are on the crystal's structure and ground state.", "r²SCAN puts the magnetic metals Cr, Fe and Co too low in energy beside many of their compounds, so one that has been made can seem unstable, most of all where that element is among its competing phases.", "r²SCAN can give a metal moments that are too large, or that the real one lacks, and can choose the wrong order."], "values": {"filled_shells": {"Hf 5d": {"electrons_per_atom": 3.1, "centre_eV": -2.92, "lower_mark_eV": -6.3, "upper_mark_eV": -0.9}, "Mn 3d": {"electrons_per_atom": 5.7, "centre_eV": -2.09, "lower_mark_eV": -3.9, "upper_mark_eV": -0.7}, "Fe 3d": {"electrons_per_atom": 6.8, "centre_eV": -2.32, "lower_mark_eV": -4.4, "upper_mark_eV": -0.6}, "B 2p": {"electrons_per_atom": 2.8, "centre_eV": -3.98, "lower_mark_eV": -6.2, "upper_mark_eV": -1.4}}, "states_at_the_fermi_level_per_eV_per_atom": 0.49, "mean_states_per_eV_per_atom_in_ranges_from_the_fermi_level": {"−1.5 to 0 eV": 0.99, "−0.3 to 0 eV": 0.54, "0 to 0.3 eV": 0.47, "0 to 1.5 eV": 0.66}, "shares_at_the_fermi_level_percent": {"Fe 3d": 74, "Hf 5d": 8, "Mn 3d": 6, "B 2p": 4, "the rest": 7}, "states_at_the_fermi_level_per_eV_per_atom_of_its_element": {"Hf 5d": 0.2, "Mn 3d": 0.3, "Fe 3d": 0.73, "B 2p": 0.099}}, "structure": {"cell": {"a": 8.62, "c": 3.168}, "sites": [["Hf", "4g", 0.1751, 0.6751, 0], ["Mn", "2a", 0, 0, 0], ["Fe", "2c", 0, 0.5, 0.5], ["Fe", "8j", 0.0661, 0.2199, 0.5], ["B", "4g", 0.3768, 0.8768, 0]], "relaxed_in": "r²SCAN", "starting_structure": "a calculated one from the Alexandria database"}, "ground_state": {"method": "r²SCAN", "program": "our DFT code", "energy_above_hull_meV_per_atom": 179, "magnetic_order": "ferromagnetic"}, "notes_on_the_results": {"notes": ["Within 1.5 eV of the Fermi level the density of states, per eV and atom and averaged over about 0.1 eV, is highest (1.49) at −1.45 eV. Within 1.5 eV of the Fermi level it is lowest (0.44) at +0.10 eV."]}, "run_times": {"this_property": ["Our DFT code, r²SCAN single point with density of states (20 atoms, 176 k-points, 1,344-point k-mesh for the density of states, spin-polarised): 68 s on 16 vCPUs (AMD EPYC)."]}}